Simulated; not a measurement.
{"formula": "Ta4AlC3", "space_group": "P6_3/mmc", "property": "the optical frequencies, with the atoms that move in each", "method": {"name": "lattice dynamics at Γ, starting from the crystal as relaxed in r²SCANh", "program": "our DFT code", "run_in": "r²SCANh", "as_run": ["Our DFT code calculated the vibrations at Γ from displacements in r²SCANh, for the relaxed crystal. No second code here has checked a metal's vibrations in a hybrid."], "in_general": "The harmonic frequencies at the zone centre of the primitive cell are calculated in the ground state's own method and magnetic order, for a metal or an insulator. They leave out the longitudinal shift, anharmonicity and the rest of the zone, so they can't show that a crystal is stable. Against 15 or more crystals' measurements, r²SCAN's and HSE06's highest frequency was typically 2 or 3% off, more if soft. Our DFT code gives the force constants, or VASP the forces on displaced atoms, from which our own scripts take them. The scripts impose the crystal's symmetry and the acoustic sum rule, and find the modes.", "caveats": ["Two forms have this group. This is α, of the Ti₄AlN₃ type, and β is calculated apart."]}, "notes": ["Our DFT code calculated the vibrations at Γ from displacements in r²SCANh, for the relaxed crystal. No second code here has checked a metal's vibrations in a hybrid."], "values": {"lowest_optical_vibration_at_Γ_in_cm⁻¹": 42, "highest_vibration_at_Γ_without_the_longitudinal_shift_in_cm⁻¹": 691}, "structure": {"cell": {"a": 3.121, "c": 24.11}, "sites": [["Ta", "4e", 0, 0, 0.1573], ["Ta", "4f", "1/3", "2/3", 0.0553], ["Al", "2c", "1/3", "2/3", 0.25], ["C", "2a", 0, 0, 0], ["C", "4f", "1/3", "2/3", 0.6078]], "relaxed_in": "r²SCANh", "starting_structure": "a measured one from the Crystallography Open Database"}, "notes_on_the_results": {"notes": ["Optical vibrations at Γ in cm⁻¹, each with the element that has the largest share of its kinetic energy: 42 (×2, 95% Ta), 61 (95% Ta), 67 (×2, 91% Ta), 83 (×2, 97% Ta), 103 (91% Ta), 119 (×2, 93% Ta), 124 (×2, 96% Ta), 127 (×2, 100% Ta), 130 (×2, 100% Ta), 132 (98% Ta), 179 (95% Ta), 182 (×2, 90% Al), 183 (×2, 90% Al), 191 (100% Ta), 211 (97% Ta), 213 (100% Ta), 341 (92% Al), 342 (91% Al), 556 (×2, 97% C), 556 (×2, 97% C), 613 (95% C), 614 (95% C), 654 (×2, 98% C), 654 (98% C), 656 (98% C), 656 (×2, 98% C), 657 (×2, 97% C), 661 (×2, 97% C), 689 (100% C), 691 (100% C).", "Each element's frequency in cm⁻¹, if one of its atoms moved in every primitive cell, all in step, with the other atoms held, as a root mean square over sites and directions: Ta 150, Al 239 and C 627. That leaves out the forces between an atom and its own copies, the nearest 3.1 Å away, so an atom that moved alone could be far faster. The root mean square of all the frequencies at Γ, with the three acoustic ones as zero, is 407 cm⁻¹."]}, "run_times": {"this_calculation": ["Our DFT code, r²SCANh finite-difference Γ-point phonons with their ground state (16 atoms, 512 k-points): 31 min on 32 vCPUs (AMD EPYC).", "Our DFT code, r²SCAN single point with band energies (16 atoms, 338 k-points, bands at 116 k-points): 6 s on 16 vCPUs (AMD EPYC).", "Together these used 17 vCPU-hours."]}}